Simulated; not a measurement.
{"formula": "Na2PdSnF8", "space_group": "P-1", "property": "Bader charges", "method": {"name": "r²SCAN, with Bader's analysis of the density", "program": "our DFT code", "known_error": "In our tests on over 100 crystals, our DFT code's and VASP's mean charges of an element differed by 0.01 e in the median, and by about 0.3 e at most, in perchlorates, where our DFT code's match a calculation with all the electrons."}, "notes": ["Sites are numbered by element in the order of the structure's list, and are given only where an element's atoms differ by 0.05 e or more.", "A Bader charge is not an oxidation state: in a salt it's usually smaller, and in an alloy it also counts how the atoms share the space.", "Our own script averages the atoms' charges, and gives any maximum of the density on a bond between two like atoms of a non-metal or metalloid to those atoms.", "The values leave out spin–orbit coupling.", "The remaining notes are on the crystal's structure and ground state.", "In our tests on compounds of Rh, Ir, Pd, Pt or Au with oxygen or a halogen, the gap in r²SCAN was typically 30 to 50% narrower than HSE06's, which may itself be too wide."], "structure": {"cell": {"a": 4.934, "b": 4.993, "c": 6.989, "alpha": 85.09, "beta": 86.94, "gamma": 85.91}, "sites": [["Na", "2i", 0.4743, 0.4857, 0.7554], ["Pd", "1a", 0, 0, 0], ["Sn", "1b", 0, 0, 0.5], ["F", "2i", 0.1353, 0.1607, 0.7341], ["F", "2i", 0.1603, 0.2721, 0.3235], ["F", "2i", 0.3028, 0.7285, 0.9962], ["F", "2i", 0.3311, 0.7601, 0.4867]], "relaxed_in": "r²SCAN", "starting_structure": "a calculated one from the Alexandria database"}, "values": {"mean_charges_e": {"Na": 0.92, "Pd": 1.16, "Sn": 2.83, "F": -0.73}, "charges_of_unlike_sites_e": {"F1": -0.71, "F2": -0.75, "F3": -0.69, "F4": -0.76}, "mean_basin_volumes_Å3": {"Na": 8.4, "Pd": 18.6, "Sn": 9.3, "F": 15.8}}, "ground_state": {"method": "r²SCAN", "program": "our DFT code", "energy_above_hull_meV_per_atom": 57, "magnetic_order": "none"}, "run_times": {"this_property": ["Our DFT code, r²SCAN single point with Bader charges (12 atoms, 240 k-points): 35 s on 16 vCPUs (Intel Xeon)."]}}